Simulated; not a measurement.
{"formula": "Ni5PdPt6", "space_group": "Immm", "property": "electric field gradients and quadrupole couplings", "method": {"name": "r²SCAN", "program": "our DFT code", "known_error": "These runs use our DFT code's usual PAW data, as the ground state did."}, "notes": ["The gradients are for atoms at rest. Vzz is the tensor's principal value of largest size. A coupling is the size of eQVzz/h, for the isotope's tabulated quadrupole moment Q (Stone, IAEA, INDC(NDS)-0833, 2021). A site's number counts its element's sites in the structure's order.", "Spin–orbit coupling is left out, which can move the gradients at and beside Pt. In our tests it moved some heavy elements' by next to nothing, and Bi's in Bi₂Se₃ by over half.", "The gradients are those of the magnetic state, whose order, uneven filling of the orbitals or slight distortion can give a site a gradient or an asymmetry that the structure's symmetry forbids. Where it makes a site's atoms differ, the largest is given. An NQR line leaves out the hyperfine field of that order, which would split it.", "The remaining notes are on the crystal's structure and ground state.", "r²SCAN can give a metal moments that are too large, or that the real one lacks, and can choose the wrong order."], "caution": "Some of these results are doubtful; see the notes after them.", "values": {"sites": {"Ni1": {"Vzz_1e21_V_per_m2": 2.02, "asymmetry": 0.29, "isotope": "61Ni", "quadrupole_coupling_size_MHz": 7.9, "highest_NQR_line_MHz": 4.01}, "Ni2": {"Vzz_1e21_V_per_m2": 3.36, "asymmetry": 0.86, "isotope": "61Ni", "quadrupole_coupling_size_MHz": 13.2, "highest_NQR_line_MHz": 7.35}, "Ni3": {"Vzz_1e21_V_per_m2": 3.58, "asymmetry": 0.03, "isotope": "61Ni", "quadrupole_coupling_size_MHz": 14.0, "highest_NQR_line_MHz": 7.02}, "Pd": {"Vzz_1e21_V_per_m2": -1.16, "asymmetry": 0.62, "isotope": "105Pd", "quadrupole_coupling_size_MHz": 18.5, "highest_NQR_line_MHz": 5.21}, "Pt1": {"Vzz_1e21_V_per_m2": -3.82, "asymmetry": 0.38, "Vzz_axis": "along a"}, "Pt2": {"Vzz_1e21_V_per_m2": 4.51, "asymmetry": 0.64, "Vzz_axis": "at 48° to its shortest bond (to Ni)"}}}, "structure": {"cell": {"a": 3.844, "b": 7.316, "c": 11.501}, "sites": [["Ni", "2a", 0, 0, 0], ["Ni", "4i", 0, 0, 0.3362], ["Ni", "4j", 0.5, 0, 0.1731], ["Pd", "2d", 0.5, 0, 0.5], ["Pt", "4h", 0, 0.2661, 0.5], ["Pt", "8l", 0, 0.2406, 0.1686]], "relaxed_in": "r²SCAN", "starting_structure": "a calculated one from the Alexandria database"}, "ground_state": {"method": "r²SCAN", "program": "our DFT code", "energy_above_hull_meV_per_atom": 17, "magnetic_order": "ferromagnetic"}, "notes_on_the_results": {"notes": ["By Löwdin's projections in our DFT code, Pt1's d orbitals hold 9.03 electrons, and dxy + dx²−y² − (dxz + dyz)/2 − dz² is +0.04, with z along the axis of Vzz; Pt2's d orbitals hold 9.02 electrons, and dxy + dx²−y² − (dxz + dyz)/2 − dz² is −0.08, with z along the axis of Vzz. These counts move charge from anions to cations, so they compare only between sites with like neighbours, and to about 0.03 electron. A positive imbalance makes Vzz more positive, but uneven p orbitals, which aren't counted, often outweigh it.", "The gradient at Pd, Pt1 and Pt2 is what is left of large parts that cancel. In our repeats of gradients over 0.3 × 10²¹ V/m² that passed our other checks, our DFT code's and VASP's sizes differed by over a quarter at 3 of 36 sites of Pd.", "The gradient at Ni1, Ni2 and Ni3 is less sure than the known error says. In our repeats of gradients over 0.3 × 10²¹ V/m² that passed our other checks, our DFT code's and VASP's sizes differed by over a quarter at 17 of 48 sites of Ni, against 4% of the sites of most other elements.", "At Ni1, Ni2, Ni3 and Pd, a coarser mesh of k-points may change the gradient by up to a quarter, or by 0.04 × 10²¹ V/m² where it is small.", "We haven't compared a gradient at Pt1 and Pt2 with measurement, so the known error doesn't cover it.", "Where the asymmetry is near 1, Vzz's sign and axis say little."]}, "run_times": {"this_property": ["Our DFT code, r²SCAN single point with electric field gradients (12 atoms, 1,152 k-points, spin-polarised): 91 s on 16 vCPUs (Intel Xeon).", "Our DFT code, r²SCAN single point with electric field gradients on a coarser k-mesh as a check (12 atoms, 540 k-points, spin-polarised): 44 s on 16 vCPUs (Intel Xeon).", "Our DFT code, r²SCAN single point (12 atoms, 540 k-points, spin-polarised): 64 s on 16 vCPUs (Intel Xeon).", "Together these used 53 vCPU-minutes."]}}